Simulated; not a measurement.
{"formula": "Hf2Ni2Sn", "space_group": "P4_2/mnm", "property": "Bader charges", "method": {"name": "r²SCAN, with Bader's analysis of the density", "program": "our DFT code", "known_error": "In our tests on over 100 crystals, our DFT code's and VASP's mean charges of an element differed by 0.01 e in the median, and by about 0.3 e at most, in perchlorates, where our DFT code's match a calculation with all the electrons."}, "notes": ["A Bader charge is not an oxidation state: in a salt it's usually smaller, and in an alloy it also counts how the atoms share the space.", "Our own script averages the atoms' charges, and gives any maximum of the density on a bond between two like atoms of a non-metal or metalloid to those atoms.", "Electrons between the atoms, as in an electride, count as an atom's unless the density has a maximum there.", "The values leave out spin–orbit coupling."], "structure": {"cell": {"a": 7.017, "c": 6.745}, "sites": [["Hf", "4f", 0.1524, 0.1524, 0], ["Hf", "4g", 0.3194, 0.6806, 0], ["Ni", "8j", 0.3734, 0.3734, 0.2145], ["Sn", "4d", 0, 0.5, 0.25]], "relaxed_in": "r²SCAN", "starting_structure": "a calculated one from the Materials Project"}, "values": {"mean_charges_e": {"Hf": 1.52, "Ni": -1.23, "Sn": -0.58}, "mean_basin_volumes_Å3": {"Hf": 14.0, "Ni": 16.2, "Sn": 22.8}}, "ground_state": {"method": "r²SCAN", "program": "our DFT code", "energy_above_hull_meV_per_atom": 30, "magnetic_order": "none"}, "run_times": {"this_property": ["Our DFT code, r²SCAN single point with Bader charges (20 atoms, 250 k-points): 33 s on 16 vCPUs (AMD EPYC)."]}}